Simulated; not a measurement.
{"step": "C2H4* → CH2CH* + H*", "face": "CoAl(110)", "about": "Part of a network of reactions for the thermal atomic layer deposition of CoAl on itself. The slab was cut from the crystal at rev-vdW-DF2's lattice (a = 2.839 Å), and is 6.2 Å thick, with its lowest 50% of atoms held and Al and Co outermost. It's the face that NiAl and RhAl have lowest in rev-vdW-DF2, and its surface energy is 5% above that of CoAl's own lowest, (210), at the middle of the film's range of chemical potentials. In rev-vdW-DF2's tests of this slab with Cl, CO and an adatom, a finer k-mesh than the energies' moved an energy of adsorption by up to 0.02 eV (0.8%), a wider cell (where the site was the same) by 0.006 eV (0.3%), and more held layers by 0.04 eV (1.9%), where the percentages are of those energies' mean size. The clean slab has no moment in rev-vdW-DF2, but r²SCAN+rVV10 has a magnetic state that is 41 meV an atom lower, which isn't used.", "method": "Plane-wave PAW DFT in our DFT code. rev-vdW-DF2 made the structures and vibrations, from starts that learned potentials proposed, and r²SCAN+rVV10, optB88-vdW and RPBE are single points on those structures. optB88-vdW is close kin to rev-vdW-DF2, so their agreement shows little, and RPBE has no dispersion, so it binds large fragments too weakly. A star marks what is adsorbed. Each fragment is alone in its cell on a clean face, where a film that grows is crowded and rough. Energies are electronic, with no zero-point energy unless they say so. The slab is Al32Co32, with its lowest 32 atoms held, in a cell of 0.91 nm² by 22.5 Å, with a dipole correction. Its k-mesh is 2×2 shifted for structures and 3×3 shifted for energies, which are extrapolated from a Gaussian smearing of 0.2 eV. Each energy had a search for lower electronic states. rev-vdW-DF2's also tested for a magnet, and the other methods have spin only where it found one. Wavenumbers are with the slab held still, so by the reduced mass the stretch of a bond to one of its atoms is too low, by up to about half where that atom is much the lighter. Reactants and products are each at their lowest found, and apart, from runs that aren't among those timed here. Free molecules and solids were relaxed in rev-vdW-DF2 too, in cells and meshes of their own, and each method has one cutoff for them and the slab. Atoms count as bonded within 1.22 times the sum of their covalent radii plus 0.1 Å, and hollows of different stacking aren't told apart.", "search": "The learned potential PET-MAD began 18 scans and 40 guesses with the bonds half made, and refined the lowest, which it also tried at 24 other places. Another learned potential climbed from 32 copies of the lowest tops. DFT tried 1 of the lowest paths, and a lower one may exist. Moves between sites and conformers are taken to be faster than the step. One calculator jumped between all these structures, which is the likely cause of any warning on its trajectory's energy.", "known_errors": ["Against 15 barriers of small molecules on Ru, Rh, Ir and NiAl, derived from measurements (three are those of functionals that match molecular beams, one of them RPBE), the mean absolute error was 0.41 eV (46% of the mean size) in rev-vdW-DF2, 0.50 (55%) in r²SCAN+rVV10, 0.35 (39%) in optB88-vdW and 0.16 (18%) in RPBE. On average rev-vdW-DF2 put the 7 from the gas 0.56 eV (77%) too low, the 5 splittings on the surface 0.29 eV (31%) too low and the 3 recombinations 0.28 eV (22%) too high. In rev-vdW-DF2, 29 differences between them of over 0.2 eV (0.87 on average) were 58% off, and 86% had the right sign. So rev-vdW-DF2 missed our pass mark (0.2 eV and 25%, with differences under 50% off and 85% right in sign). RPBE met it. Trends between faces are barely tested. No measured case had a halogen, a precursor or a large ligand, or was on Mo or a silicide.", "A random 162 steps were searched again on PET-MAD alone, about three times as hard and from another seed. In rev-vdW-DF2 its top was over 0.1 eV lower (about 14% of a typical barrier) in 24, and that much higher in 11. Only 10 of the lower ones were converged saddles that lead to the products, and those were at most 0.5 eV lower.", "As a test of the program alone, VASP made r²SCAN+rVV10 single points on the same structures for 1099 steps of smaller fragments without spin. Its barriers differed from our DFT code's by a mean 0.004 eV (0.6% of their mean size), and by at most 0.03."], "outcome": "The top is a saddle that was converged on DFT's forces, with a negative curvature along its mode. DFT relaxations from its two sides gave the structures before and after it. Those could stop at 0.05 eV/Å, so either may be a shelf and no true minimum.", "top_above_the_reactants_eV": {"rev-vdW-DF2": 0.3, "r²SCAN+rVV10": 0.3, "optB88-vdW": 0.34, "RPBE": 0.35, "range": "0.05 eV, 16% of their mean size (0.04 eV without RPBE)"}, "top_above_the_free_molecule_eV": {"rev-vdW-DF2": -1.1, "r²SCAN+rVV10": -1.39, "optB88-vdW": -0.91, "RPBE": -0.27, "range": "1.12 eV, 122% of their mean size (0.48 eV without RPBE)", "signs": "agree"}, "reaction_energy_eV": {"rev-vdW-DF2": -0.2, "r²SCAN+rVV10": -0.22, "optB88-vdW": -0.18, "RPBE": -0.16, "range": "0.06 eV, 32% of their mean size (0.04 eV without RPBE)", "signs": "agree"}, "rates": {"about": "By transition-state theory, at kT/h over the highest in free energy of the top and the two sides, with no tunnelling, diffusion or count of equivalent paths. Where two fragments meet, a constant is per site, and is to be multiplied by both coverages. The adsorbate's atoms vibrate harmonically on a rigid slab, with imaginary modes and those under 50 cm⁻¹ raised to that, which understates the entropy of what is loosely bound.", "°C": [200, 300, 400], "forward": {"rev-vdW-DF2_zero_point_change_to_the_top_eV": -0.13, "rev-vdW-DF2_prefactor_over_the_top_at_300_°C_per_s": "9.2e+12", "log10_rate_constant_per_s": {"rev-vdW-DF2": [11.1, 11.5, 11.8], "r²SCAN+rVV10": [11.1, 11.5, 11.8], "optB88-vdW": [10.7, 11.1, 11.5], "RPBE": [10.6, 11.1, 11.4], "range": [0.5, 0.4, 0.4], "range_without_RPBE": [0.4, 0.4, 0.3]}}, "backward": {"rev-vdW-DF2_zero_point_change_to_the_top_eV": 0.0, "rev-vdW-DF2_prefactor_over_the_top_at_300_°C_per_s": "7.1e+12", "log10_rate_constant_per_s": {"rev-vdW-DF2": [7.4, 8.4, 9.1], "r²SCAN+rVV10": [7.2, 8.3, 9.0], "optB88-vdW": [7.3, 8.3, 9.0], "RPBE": [7.4, 8.3, 9.0], "range": [0.2, 0.1, 0.1], "range_without_RPBE": [0.2, 0.1, 0.1]}}, "from_the_gas": {"about": "Of an ideal gas that is trapped at every collision, and then either leaves or takes this step, on 15 sites a nm².", "collisions_per_site_and_s_at_10_Pa": [15000.0, 14000.0, 13000.0], "log10_chance_per_collision": {"rev-vdW-DF2": [0.0, 0.0, 0.0], "r²SCAN+rVV10": [0.0, 0.0, 0.0], "optB88-vdW": [0.0, 0.0, 0.0], "RPBE": [-0.4, -0.9, -1.2], "range": [0.4, 0.9, 1.2], "range_without_RPBE": [0.0, 0.0, 0.0]}}}, "in_rev-vdW-DF2": {"apart": {"C2H4*": "C to 1 Co; C to 1 Al and 2 Co; H to 1 Co", "CH2CH*": "C to 1 Al and 2 Co; C to 1 Co", "H*": "H to 2 Co"}, "along_the_path": {"before": {"eV_against_the_top_on_the_structures_mesh": -0.31, "parting_C1–H3_Å": 1.17, "bonded": "C to 1 Al and 2 Co; H to 1 Co; C to 1 Co"}, "top": {"eV_against_the_top_on_the_structures_mesh": 0.0, "parting_C1–H3_Å": 1.7, "bonded": "C to 1 Al and 2 Co; H to 1 Co; C to 1 Co"}, "after": {"eV_against_the_top_on_the_structures_mesh": -0.41, "parting_C1–H3_Å": 2.84, "bonded": "C to 1 Al and 2 Co; H to 2 Co; C to 1 Co"}}, "at_the_top": {"bonds_to_the_slab_Å": {"C1–Co(s)": [1.97, 2.02], "C1–Al(s)": [2.22], "H3–Co(s)": [1.51], "C4–Co(s)": [2.04]}, "own_bonds_Å": {"C1–H2": 1.11, "C1–C4": 1.44, "C4–H5": 1.1, "C4–H6": 1.1}, "bader_charge_e": -0.79, "bader_charges_e": {"C1": -0.56, "H2": 0.01, "H3": -0.08, "C4": -0.19, "H5": -0.01, "H6": 0.04}, "work_function_eV": {"clean": 5.0, "with_it": 4.55}, "d_band_centre_of_the_bonded_atoms_when_clean_eV": -0.72, "largest_move_of_a_slab_atom_Å": 0.2, "wavenumbers_cm-1": "691i 150 248 308 378 418 523 723 851 944 957 1152 1176 1442 1892 2806 2905 3021", "structure_Å": "C1 0.00 0.00 1.37; H2 0.70 -0.59 2.00; H3 -1.46 -0.86 1.42; C4 -0.24 1.33 1.88; H5 -1.28 1.62 2.11; H6 0.45 1.74 2.62; Al(s) 1.42 -0.91 -0.08; Co(s) 0.43 1.37 -0.05; Co(s) -1.11 -0.79 -0.04"}}, "notes": ["No barrier was sought between the gas and its adsorbed state."], "run_times": ["a search for a fragment's poses with the learned potential PET-MAD (70 atoms): 166 s on 16 vCPUs (AMD EPYC).", "a search for a step's saddles with the learned potential PET-MAD (70 atoms): 550 s on 16 vCPUs (AMD EPYC).", "rev-vdW-DF2 search for a saddle and its ends in our DFT code, with the learned potential PET-MAD choosing the steps (70 atoms): 310 s on 16 vCPUs (AMD EPYC).", "rev-vdW-DF2 relaxation of a slab in our DFT code (64 atoms): 17 s on 16 vCPUs (AMD EPYC).", "rev-vdW-DF2 single point on a slab in our DFT code, with a search for lower electronic states, 3 runs (64 to 70 atoms): 11 to 400 s each on 16 vCPUs (AMD EPYC).", "r²SCAN+rVV10 single point on a slab in our DFT code, with a search for lower electronic states, 2 runs (64 to 70 atoms): 62 to 78 s each on 16 vCPUs (AMD EPYC).", "optB88-vdW single point on a slab in our DFT code, with a search for lower electronic states, 2 runs (64 to 70 atoms): 23 to 41 s each on 16 vCPUs (AMD EPYC).", "RPBE single point on a slab in our DFT code, with a search for lower electronic states, 2 runs (64 to 70 atoms): 15 to 25 s each on 16 vCPUs (AMD EPYC).", "searches for saddles and their ends with a learned potential, and not DFT (70 atoms): 14 s on one shared H100.", "rev-vdW-DF2 force constants of an adsorbate by finite differences in our DFT code (70 atoms): 439 s on 16 vCPUs (AMD EPYC)."]}